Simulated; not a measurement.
{"formula": "Li4NiPd3O8", "space_group": "C2/m", "property": "refractive index and optical absorption", "method": {"name": "r²SCAN+U by independent particles, moved to HSE06's gap, without excitons, local fields, phonons or spin–orbit coupling", "program": "dft", "known_error": "We have no test on magnets, and in our tests on 54 other crystals with direct gaps over 1.2 eV, it missed the refractive index measured below the gap by 3% on average."}, "notes": ["HSE06 can hold up moments and open a false gap in a compound that is really a metal, as many with one d electron or a mixed valence are.", "The onsets share the error of HSE06's gap. In our tests on 44 magnetic insulators of 3d metals, HSE06 missed the measured gap, mostly an edge of absorption, by 0.7 eV on average, and was usually too wide.", "The remaining notes are on the crystal's structure and ground state.", "In our tests on oxides of divalent Mn or Ni, the gap in r²SCAN with a U was mostly too narrow, by up to 1.8 eV.", "r²SCAN+U can choose the wrong magnetic order, or give one to a crystal that really has none."], "caution": "Some of these results are doubtful; see the notes after them.", "values": {"refractive_index_at_long_wavelengths": 2.59, "electronic_permittivity": 6.7, "refractive_index_at_589_nm": 3.13, "refractive_index_at_589_nm_by_polarisation": {"at 16° from c": 2.69, "along b": 2.89, "at 45° from a": 3.72}, "birefringence_at_long_wavelengths": 0.458, "birefringence_at_589_nm": 1.028, "abbe_number": null, "onset_of_direct_absorption_at_1_per_μm_eV": 2.1, "onset_above_band_gap_eV": 0.57, "onset_of_direct_absorption_at_10_per_μm_eV": 2.62, "direct_absorption_at_589_nm_per_μm": 1.4, "efficiency_of_an_ideal_solar_cell_0.5_μm_thick_by_direct_absorption_percent": 14.1}, "structure": {"cell": {"a": 10.709, "b": 5.835, "c": 5.686, "beta": 118.8}, "sites": [["Li", "2a", 0, 0, 0], ["Li", "2b", 0, 0.5, 0], ["Li", "4f", 0.25, 0.25, 0.5], ["Ni", "2c", 0, 0, 0.5], ["Pd", "2d", 0, 0.5, 0.5], ["Pd", "4e", 0.25, 0.25, 0], ["O", "4i", 0.2093, 0, 0.1993], ["O", "4i", 0.2396, 0, 0.7433], ["O", "8j", 0.0339, 0.2576, 0.7719]], "relaxed_in": "r²SCAN+U (U = 2.4 eV on Ni)", "starting_structure": "a calculated one from the Alexandria database"}, "ground_state": {"method": "r²SCAN+U", "program": "dft", "energy_above_hull_meV_per_atom": 78, "magnetic_order": "antiferromagnetic"}, "notes_on_the_results": {"notes": ["Every transition is moved up by 1.14 eV, which makes the least direct gap 1.83 eV, as in HSE06. The band gap in HSE06 is 1.53 eV, and without phonons nothing is absorbed between the two. The calculated cell, of 32 atoms, is nearly 4 copies of a smaller one, whose bands it folds together, so the least direct gap here may be an indirect gap of that smaller cell.", "The transition across r²SCAN+U's least direct gap is forbidden or nearly so: its Kane energy 2|p|²/m is under 0.01 eV. No transition at that point up to 3.0 eV higher has a mean Kane energy of 1 eV.", "The polarisations' onsets lie close together: their spread, from where one reaches 1 per μm to where all do, is 0.05 eV.", "Up to 9 eV, the mean ε₂, smoothed by 0.1 eV, has peaks of 6.9 at 3.4 eV, 7.9 at 5.7 eV and 3.4 at 8.7 eV.", "Light of 589 nm lies above the direct gap, so the index there is the real part of a complex one, which we haven't tested and which can change fast with the wavelength. The mean index rises by 0.2380 from 656 to 486 nm, for an Abbe number of 9.0, which doesn't count, since the crystal absorbs at or near those wavelengths.", "Sunlight (AM1.5G) offers 28.0 mA/cm² above the band gap of 1.53 eV, of which a film 500 nm thick on a mirror, with no reflection at its front, absorbs 12.7 by direct transitions. With only the radiative loss of a perfect absorber with that gap, a film's efficiency would be 14.1%. That is as uncertain as the absorption near the edge.", "The shift exceeds the gap that it corrects, so the strength of the absorption near the edge is uncertain. Where that absorption is strong, the index is uncertain too, even at long wavelengths. In a magnet one shift for all transitions is crude, and those within an ion's own shell, which colour many such crystals, are missing."]}, "run_times": {"this_property": ["HSE06 single point with band energies (32 atoms, 24 k-points, bands at 5 k-points, spin-polarised): 2.2 min on 16 vCPUs (Intel Xeon).", "r²SCAN+U single point with independent-particle optics (32 atoms, 128 k-points, 64-point k-mesh for the optics, 249 bands, k·p interpolation between the k-points, spin-polarised): 6.1 min on 16 vCPUs (Intel Xeon).", "r²SCAN+U single point with independent-particle optics (32 atoms, 128 k-points, 1 k-point for the optics, 79 empty bands, spin-polarised): 4.0 min on 16 vCPUs (Intel Xeon).", "Together these used 3.3 vCPU-hours."]}}